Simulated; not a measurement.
{"formula": "K2C6O4Br2·2H2O", "space_group": "P2_1/c", "property": "orbital make-up of the electronic states", "method": {"name": "r²SCAN+rVV10, with Löwdin's projections of the states", "program": "our DFT code", "known_error": "In our tests on 61 crystals, our DFT code and VASP agreed within 0.05 eV on a centre and 1 point on a share nine times in ten, but another choice of orbitals often changes a share by 10 to 60% of itself, and typically moves a centre by 0.1 eV, or by 0.3 for an early metal's d and 0.7 for a metal's p."}, "notes": ["Our DFT code projects the states on free atoms' orbitals, made orthogonal by Löwdin's method, and our own script averages over energy, so counts and shares are approximate.", "A shell's centre is the mean energy of the middle 80% of its filled states, over all its element's atoms, and its marks are the means around their 10% and 90% points. Its count includes its share of the bonds, so a formally empty shell has one too.", "What a shell has below the lowest energy that is counted, as in the 2s bands of N, O and F, is left out, so its count can be short.", "Energies are from the valence-band top, and states are counted down to −12 eV, or −17 for K 3p. A shell may have gaps between its marks, so its centre is a mean and needn't be a level. Weight in a distant band can pull a mark far out, and the centre too.", "The shares of the highest filled and the lowest empty state are means over any states that are degenerate with them. Those within 0.3 eV can differ, since a flatter band nearby can outweigh that state.", "The rest of the states lies in shells that aren't named, such as most elements' outer s, or in no orbital, as between the atoms. Most metals' empty p shells aren't projected on, so their neighbours' counts and shares take in part of that weight.", "These states are calculated without spin–orbit coupling, which would split Br 4p.", "The remaining notes are on the crystal's structure and ground state.", "The gap in r²SCAN+rVV10 is typically 20 to 30% too narrow, by our tests."], "caution": "The crystal's structure or ground state is in some doubt; see the notes after the results.", "values": {"filled_shells": {"K 3p": {"electrons_per_atom": 6.0, "centre_eV": -12.44, "lower_mark_eV": -12.6, "upper_mark_eV": -12.3}, "H 1s": {"electrons_per_atom": 0.4, "centre_eV": -7.71, "lower_mark_eV": -8.5, "upper_mark_eV": -4.7}, "C 2p": {"electrons_per_atom": 2.2, "centre_eV": -5.73, "lower_mark_eV": -9.7, "upper_mark_eV": -0.9}, "O 2p": {"electrons_per_atom": 4.8, "centre_eV": -4.12, "lower_mark_eV": -7.8, "upper_mark_eV": -1.3}, "Br 4p": {"electrons_per_atom": 5.0, "centre_eV": -2.91, "lower_mark_eV": -5.8, "upper_mark_eV": -1.1}}, "shares_within_0.3_eV_of_the_valence_band_top_percent": {"C 2p": 49, "Br 4p": 26, "O 2p": 23, "the rest": 2}, "shares_within_0.3_eV_of_the_conduction_band_bottom_percent": {"C 2p": 52, "O 2p": 44, "the rest": 3}, "shares_of_the_highest_filled_state_percent": {"C 2p": 47, "Br 4p": 31, "O 2p": 21, "the rest": 1}, "shares_of_the_lowest_empty_state_percent": {"C 2p": 54, "O 2p": 43, "the rest": 3}}, "structure": {"cell": {"a": 3.736, "b": 9.325, "c": 14.995, "beta": 99.22}, "sites": [["K", "4e", 0.1256, 0.1682, 0.2947], ["H", "4e", 0.4891, 0.0642, 0.7529], ["H", "4e", 0.3929, 0.1274, 0.6565], ["C", "4e", 0.3722, 0.6442, 0.4965], ["C", "4e", 0.3751, 0.568, 0.5766], ["C", "4e", 0.4888, 0.5884, 0.419], ["O", "4e", 0.2762, 0.6183, 0.6465], ["O", "4e", 0.3376, 0.048, 0.6938], ["O", "4e", 0.4903, 0.6546, 0.3469], ["Br", "4e", 0.2241, 0.6613, 0.9945]], "relaxed_in": "r²SCAN+rVV10", "starting_structure": "a measured one from the Crystallography Open Database"}, "ground_state": {"method": "r²SCAN+rVV10", "program": "our DFT code", "energy_above_hull_meV_per_atom": 252, "magnetic_order": "none"}, "notes_on_the_results": {"notes": ["The highest energy at which K 3p holds most of the states is −12.11 eV, and the next band begins 2.10 eV above that.", "The remaining notes are on the crystal's structure and ground state.", "Its volume ends 5% smaller than in the measured structure from which it began."]}, "run_times": {"this_property": ["Our DFT code, r²SCAN+rVV10 single point with density of states (40 atoms, 63 k-points, 360-point k-mesh for the density of states): 78 s on 16 vCPUs (AMD EPYC)."]}}